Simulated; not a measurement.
{"formula": "La2Pd12Sb7", "space_group": "P-3", "property": "Mössbauer parameters", "of": {"nucleus": "121Sb"}, "method": {"name": "r²SCAN", "program": "dft", "known_error": "In our tests its isomer shifts missed 16 measured ones by 0.5 mm/s on average, and its quadrupole couplings missed 83 measured ones of various elements, three of them Sb's, by 10% in the median."}, "notes": ["The parameters are for atoms at rest. Velocities are for the γ ray of 37.13 keV. The coupling is eQVzz, for the ground level's tabulated quadrupole moment Q of −543 mb (Stone, IAEA, INDC(NDS)-0833, 2021). A site's number counts its element's sites in the structure's order.", "The isomer shift is against InSb, from the density at the nucleus by a straight line that is fitted to the measured shifts of 16 sites. In our tests that line put InSb itself at +0.47 mm/s, and not at zero. How well it ranks similar crystals hasn't been tested.", "Spin–orbit coupling is left out, which can move the gradients at and beside Sb. In our tests it moved some heavy elements' by next to nothing, and Bi's in Bi₂Se₃ by over half."], "values": {"sites": {"Sb1": {"isomer_shift_mm_per_s": -0.09, "quadrupole_coupling_mm_per_s": -4.8, "Vzz_1e21_V_per_m2": 11.0, "asymmetry": 0, "Vzz_axis": "along c"}, "Sb2": {"isomer_shift_mm_per_s": 1.77, "quadrupole_coupling_mm_per_s": -2.78, "Vzz_1e21_V_per_m2": 6.35, "asymmetry": 0.61, "Vzz_axis": "at 21° to its shortest bond (to Pd)"}}, "mean_isomer_shift_mm_per_s": 1.51}, "structure": {"cell": {"a": 10.485, "c": 4.388}, "sites": [["La", "2d", "1/3", "2/3", 0.2646], ["Pd", "6g", 0.0598, 0.4351, 0.7342], ["Pd", "6g", 0.122, 0.2541, 0.2901], ["Sb", "1a", 0, 0, 0], ["Sb", "6g", 0.1069, 0.7048, 0.7735]], "relaxed_in": "r²SCAN", "starting_structure": "a calculated one from the Alexandria database"}, "ground_state": {"method": "r²SCAN", "program": "dft", "energy_above_hull_meV_per_atom": 5, "magnetic_order": "none"}, "notes_on_the_results": {"notes": ["By Löwdin's projections, Sb1's valence shell holds 1.65 s and 3.24 p electrons, of which the p orbital along the axis of Vzz holds 1.05 electrons, and the two across it 1.10 each on average; Sb2's valence shell holds 1.53 s and 3.52 p electrons, of which the p orbital along the axis of Vzz holds 1.13 electrons, and the two across it 1.20 each on average. These counts move charge from anions to cations, so they compare only between sites with like neighbours, and to about 0.03 electron. In our tests an imbalance of under 0.2 electron followed the gradient poorly. In a few test crystals an s electron was worth about −19 mm/s of shift, and a p electron +1."]}, "run_times": {"this_property": ["r²SCAN single point with electric field gradients, 2 runs (21 atoms): 35 s (275 k-points) and 69 s (468 k-points) on 16 vCPUs (Intel Xeon).", "r²SCAN single point (21 atoms, 275 k-points): 30 s on 16 vCPUs (AMD EPYC).", "Together these used 36 vCPU-minutes."]}}